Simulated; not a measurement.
{"formula": "Rb2SiTeSeS", "space_group": "C2/m", "property": "electric field gradients and quadrupole couplings", "method": {"name": "r²SCAN+rVV10", "program": "dft", "known_error": "In our tests on 74 crystals, 83 quadrupole couplings of various elements lay typically 10% from the measured ones, and within 25% four times in five, though small ones can be far off."}, "notes": ["The gradients are for atoms at rest. Vzz is the tensor's principal value of largest size. A coupling is the size of eQVzz/h, for the isotope's tabulated quadrupole moment Q (Stone, IAEA, INDC(NDS)-0833, 2021). A site's number counts its element's sites in the structure's order.", "Spin–orbit coupling is left out, which can move the gradients at and beside Te. In our tests it moved some heavy elements' by next to nothing, and Bi's in Bi₂Se₃ by over half.", "The remaining notes are on the crystal's structure and ground state.", "The gap in r²SCAN+rVV10 is typically 20 to 30% too narrow, by our tests.", "With spin–orbit coupling a gap in r²SCAN+rVV10 is usually too narrow, so it needn't be nearer the real one than the gap without."], "caution": "Some of these results are doubtful; see the notes after them.", "structure": {"cell": {"a": 14.459, "b": 7.171, "c": 10.12, "beta": 126.98}, "sites": [["Rb", "4i", 0.0882, 0, 0.3449], ["Rb", "4i", 0.3193, 0, 0.2064], ["Si", "4i", 0.3913, 0, 0.8277], ["Te", "4i", 0.2001, 0, 0.771], ["Se", "4i", 0.3878, 0, 0.6058], ["S", "4g", 0, 0.2741, 0]], "relaxed_in": "r²SCAN+rVV10", "starting_structure": "a calculated one from the Open Quantum Materials Database"}, "values": {"sites": {"Rb1": {"Vzz_1e21_V_per_m2": 3.04, "asymmetry": 0.05, "Vzz_axis": "at 55° to its shortest bond (to Se)", "isotope": "87Rb", "quadrupole_coupling_size_MHz": 9.8, "highest_NQR_line_MHz": 4.9}, "Rb2": {"Vzz_1e21_V_per_m2": 3.38, "asymmetry": 0.8, "Vzz_axis": "along a", "isotope": "87Rb", "quadrupole_coupling_size_MHz": 10.9, "highest_NQR_line_MHz": 6.02}, "Si": {"Vzz_1e21_V_per_m2": -2.46, "asymmetry": 0.84}, "Te": {"Vzz_1e21_V_per_m2": 51.1, "asymmetry": 0.12}, "Se": {"Vzz_1e21_V_per_m2": 30.0, "asymmetry": 0.15}, "S": {"Vzz_1e21_V_per_m2": -12.8, "asymmetry": 0.55, "isotope": "33S", "quadrupole_coupling_size_MHz": 21.4, "highest_NQR_line_MHz": 11.2}}}, "ground_state": {"method": "r²SCAN+rVV10", "program": "dft", "energy_above_hull_meV_per_atom": 12, "magnetic_order": "none"}, "notes_on_the_results": {"notes": ["Where the asymmetry is near 1, Vzz's sign and axis say little."]}, "run_times": {"this_property": ["r²SCAN+rVV10 single point with electric field gradients (12 atoms, 96 k-points): 18 s on 16 vCPUs (Intel Xeon)."]}}